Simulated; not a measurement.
{"title": "On β-ZrF₄(-111), HCl hands one Cl to one Zr atom, and leaves with one of the surface's halogen atoms", "sort": "barrier of a ligand exchange", "process": "A model of a step in thermal atomic layer etching. Materials and reagents are varied systematically, so this pair needn't be a known or workable etch.", "equation": "F* + HCl → Cl* + HF", "notation": "A star marks what is bound to the surface. Each gas is the one written molecule, though some would condense or form dimers, as those of Al and Ga do strongly.", "surface": "β-ZrF₄(-111). The reacting atom is one of the top Zr atoms, chosen for its low coordination. It starts with 6 F as neighbours, of which 1 F is terminal. Only paths that hand the ligand to that atom were searched.", "series": [{"series": "On fluorides and fluorinated surfaces, HCl hands one Cl to a metal atom, and leaves with one of the surface's halogen atoms", "what_changes": "the surface", "here": "β-ZrF₄(-111)"}, {"series": "On surfaces of ZrF₄, HCl hands one Cl to a metal atom, and leaves with one of the surface's halogen atoms", "what_changes": "the face or the site", "here": "β-ZrF₄(-111)"}, {"series": "On β-ZrF₄(-111), a reagent hands one Cl to one Zr atom, and leaves with one of the surface's halogen atoms", "what_changes": "the reagent", "here": "HCl"}, {"series": "On β-ZrF₄(-111), HL hands one L to one Zr atom, and leaves with one of the surface's halogen atoms", "what_changes": "the ligand L", "here": "Cl"}], "method": {"slab": "The slab was cut from the crystal, at r²SCAN+rVV10's lattice, as a stoichiometric and nonpolar one whose ending the learned potential PET-MAD chose. Both its sides were relaxed in r²SCAN+rVV10 before its lowest atoms were held. For this record DFT relaxed all but the 40 held atoms of the slab's 135 (Zr₂₇F₁₀₈), in a periodic cell of 12.59 by 15.35 Å at 112° (1.80 nm²) that is 25 Å high.", "dft": "Plane-wave PAW DFT, with a cutoff of 570 eV (around which the plane waves fade out), the Γ point alone, Gaussian smearing of 0.02 eV and a dipole correction. Each gas is one molecule in a box, at the same cutoff. Structures were converged on r²SCAN+rVV10's own forces, to 0.03 eV/Å unless a doubt says otherwise, by our optimiser, in which a learned potential only chooses the next point. Each energy is then a single point with a search for lower electronic states, magnetic ones included. The values in HSE06-D3(BJ), rev-vdW-DF2, RPBE and ωB97M-V are such single points on r²SCAN+rVV10's structures, and not those methods' own minima or saddles. RPBE has no dispersion term, so can put a state that dispersion binds, as it does a large adsorbed molecule, far too high.", "search": "Paths were searched with the potential PET-MAD (PET-MAD-S 1.6, learned from r²SCAN without spin), with D3(BJ) added. From 15 choices of reacting atoms it relaxed 209 poses with the bonds half made, tried to climb from 38 of them to saddles, and drove the bonds from 20 other starts, and found 31 paths, repeats included. The choices were of these sorts: H goes to a terminal F of the same Zr atom; H goes to a terminal F that isn't bonded to that Zr atom; H goes to a bridging F of the same Zr atom. 2 of the lowest paths were then tried in DFT. The record gives one that runs downhill from the gas if there is one, and otherwise the lowest, preferring those without side reactions. Each saddle has a negative curvature in DFT, and was followed down on both sides. A lower path, or another reaction altogether, may exist. Any barrier between the gas and the path's start wasn't searched for in DFT. Where a path's products lie above its saddle, it was ranked mostly by their energy in the potential. The potential also searched for deeper bound states, from about 30 starts in which the ligand had already passed. In r²SCAN+rVV10, none had a rise to the products over 0.1 eV above the path's largest.", "zero_point_terms": "They are harmonic, from the vibrations of 9 atoms at and around the reacting bonds, with all the others held.", "warnings": "The optimiser's points go through the program's interface for dynamics, which can warn of a trajectory's energy whenever the search jumps to an unrelated structure. A real change of electronic state at a given structure shows against its single point, and is then listed as a doubt."}, "known_errors": ["This sort missed our check against the temperatures at which chlorosilanes begin to exchange Cl for F on fluoride powders, which tests only an order. Over 14 cases, the path's highest point over the free reagent in r²SCAN+rVV10 put 16 of 22 like pairs (73%) in the measured order, where the mark was 75% and chance gives 50%. No other reagent or sort of surface was tested. Si(CH₃)₄, which doesn't react, lay above SiCl₄ on 5 of the 5 fluorides that have both values, where the mark was 5 of 6. No single step's measured barrier was found.", "A search with twice the effort and another seed led DFT to a highest saddle or a product over 0.1 eV lower in 8 of 28 repeated cases (by up to 1.19 eV), and to another sort of outcome in 3. On bare oxides alone, it found a lower one in 4 of 7. A finer k-mesh changed 14 cases' energies by 0.003 eV on average (0.4% of their mean size), and by at most 0.01.", "Molecules and crystals passed our check of the changes between like cases, against measured or tabulated enthalpies, which include the vibrations that these energies lack. r²SCAN+rVV10's mean errors, with their shares of the enthalpies' mean size, were 0.17 eV (5%) for 19 sublimations of halides, 0.10 eV (9%) for 13 gaseous dimers and adducts, 0.31 eV (33%) for 9 gas reactions that each exchange two to four F for Cl (half of it from InF₃ alone) and 0.33 eV (35%) for 4 reactions that form gaseous acetylacetonates. In the first two groups its values mostly lie above the enthalpies. On r²SCAN+rVV10's structures the four shares were 4, 8, 50 and 52% in HSE06-D3(BJ); 11, 10, 39 and 46% in rev-vdW-DF2; 43, 42, 41 and 53% in RPBE; 4, 5, 35 and 24% in ωB97M-V.", "Energies are electronic ones, extrapolated to no smearing, with no zero-point, thermal or entropy terms and no spin–orbit coupling. They hold for this slab and coverage, and the slab's size wasn't varied for this case."], "reacting_bonds": {"site_and_mechanism": "H goes to a terminal F of the same Zr atom", "bonds_to_form": ["Cl137–Zr17", "H136–F112"], "bonds_to_break": ["H136–Cl137"], "bonds_free_to_break_or_stay": ["F112–Zr17"]}, "outcome": "One saddle was found on the path. The step's largest rise is from the adsorbed complex to the products apart.", "values": [{"quantity": "barrier", "definition": "The energy of the saddle less that of the adsorbed complex. The path itself starts 0.18 eV above the latter, and no barrier between those two was calculated.", "eV": {"r²SCAN+rVV10": 0.53, "HSE06-D3(BJ)": 0.6, "rev-vdW-DF2": 0.55, "RPBE": 0.52, "ωB97M-V": 0.7}, "agreement": "The slab's 4 methods with dispersion span 0.17 eV, or 32% of r²SCAN+rVV10's value.", "zero_point_term_to_add_eV": {"r²SCAN+rVV10": -0.03}}, {"quantity": "saddle's energy from the gas", "definition": "The energy of the saddle less that of the reactants apart. It's negative where the saddle lies below the gas's level.", "eV": {"r²SCAN+rVV10": 0.12, "HSE06-D3(BJ)": 0.21, "rev-vdW-DF2": 0.23, "RPBE": 0.63, "ωB97M-V": 0.31}, "agreement": "The slab's 4 methods with dispersion agree on the sign, and span 0.19 eV, or 158% of r²SCAN+rVV10's value. RPBE, without dispersion, has the same sign as r²SCAN+rVV10.", "zero_point_term_to_add_eV": {"r²SCAN+rVV10": 0.02}}, {"quantity": "reverse barrier", "definition": "The energy of the saddle less that of the path's end.", "eV": {"r²SCAN+rVV10": 0.1, "HSE06-D3(BJ)": 0.17, "rev-vdW-DF2": 0.07, "RPBE": 0.09, "ωB97M-V": 0.17}, "agreement": "The slab's 4 methods with dispersion span 0.10 eV.", "zero_point_term_to_add_eV": {"r²SCAN+rVV10": -0.09}}, {"quantity": "largest rise", "definition": "Each method's own largest rise from one state to a later one, between the reactants and the products, among the states that it calculated. In r²SCAN+rVV10 it's from the adsorbed complex to the products apart.", "eV": {"r²SCAN+rVV10": 0.68, "HSE06-D3(BJ)": 0.6, "rev-vdW-DF2": 0.62, "RPBE": 0.63, "ωB97M-V": 0.7}, "agreement": "The slab's 4 methods with dispersion span 0.10 eV, or 15% of r²SCAN+rVV10's value.", "zero_point_term_to_add_eV": {"r²SCAN+rVV10": 0.0}}, {"quantity": "adsorption energy", "definition": "The energy of the adsorbed complex less that of the reactants apart. It's negative where the gas binds, before it reacts. Only places near the reacting sites were searched.", "eV": {"r²SCAN+rVV10": -0.41, "HSE06-D3(BJ)": -0.39, "rev-vdW-DF2": -0.33, "RPBE": 0.11, "ωB97M-V": -0.39}, "agreement": "The slab's 4 methods with dispersion agree on the sign, and span 0.08 eV, or 20% of r²SCAN+rVV10's value. RPBE, without dispersion, has the opposite sign to r²SCAN+rVV10.", "zero_point_term_to_add_eV": {"r²SCAN+rVV10": 0.05}}, {"quantity": "reaction energy", "definition": "The energy of the products apart less that of the reactants apart. It's negative where the step releases energy. The surface after was relaxed from this path's end, and may not be in its lowest form.", "eV": {"r²SCAN+rVV10": 0.27, "HSE06-D3(BJ)": 0.19, "rev-vdW-DF2": 0.29, "RPBE": 0.35, "ωB97M-V": 0.29}, "agreement": "The slab's 4 methods with dispersion agree on the sign, and span 0.10 eV, or 37% of r²SCAN+rVV10's value. RPBE, without dispersion, has the same sign as r²SCAN+rVV10.", "zero_point_term_to_add_eV": {"r²SCAN+rVV10": 0.05}}, {"quantity": "reaction energy before anything leaves", "definition": "The energy of the path's end less that of the reactants apart.", "eV": {"r²SCAN+rVV10": 0.02, "HSE06-D3(BJ)": 0.04, "rev-vdW-DF2": 0.15, "RPBE": 0.54, "ωB97M-V": 0.14}, "agreement": "The slab's 4 methods with dispersion agree on the sign, and span 0.13 eV.", "zero_point_term_to_add_eV": {"r²SCAN+rVV10": 0.11}}, {"quantity": "desorption energy of what leaves", "definition": "The energy of the products apart less that of the path's end. It includes the surface's relaxation afterwards, and no barrier to it was searched for.", "eV": {"r²SCAN+rVV10": 0.26, "HSE06-D3(BJ)": 0.15, "rev-vdW-DF2": 0.14, "RPBE": -0.18, "ωB97M-V": 0.16}, "agreement": "The slab's 4 methods with dispersion agree on the sign, and span 0.12 eV, or 46% of r²SCAN+rVV10's value. RPBE, without dispersion, has the opposite sign to r²SCAN+rVV10.", "zero_point_term_to_add_eV": {"r²SCAN+rVV10": -0.06}}], "rate_constants": {"about": "log₁₀ of rates in s⁻¹ over one saddle at one site, by harmonic transition-state theory. Each takes its method's energies, and r²SCAN+rVV10's quantum vibrations of the atoms that the zero-point terms cover, with those under 50 cm⁻¹ raised to that. The spread is that of the methods with dispersion. It isn't the whole error, since tunnelling, other paths, anharmonic motion and the other atoms' entropy are left out. None is given where a barrier is too low for the theory, or from a molecule that the method binds by under 3kT. They haven't been checked against measurements, and aren't rates of growth or etching.", "tables": [{"of": "From the gas over the saddle. It's for a free site and an ideal gas at 1 Torr, and holds while adsorbed molecules mostly desorb again. None is given where they would mostly fill the site. The products lie above this saddle, so the whole step can be far slower.", "rates": [{"celsius": 150, "log10_per_second": {"r²SCAN+rVV10": 1.0, "HSE06-D3(BJ)": -0.1, "rev-vdW-DF2": -0.3, "RPBE": -5.1, "ωB97M-V": -1.3}, "spread_in_decades": 2.3}, {"celsius": 250, "log10_per_second": {"r²SCAN+rVV10": 1.2, "HSE06-D3(BJ)": 0.4, "rev-vdW-DF2": 0.2, "RPBE": -3.7, "ωB97M-V": -0.6}, "spread_in_decades": 1.8}, {"celsius": 350, "log10_per_second": {"r²SCAN+rVV10": 1.4, "HSE06-D3(BJ)": 0.7, "rev-vdW-DF2": 0.6, "RPBE": -2.7, "ωB97M-V": -0.1}, "spread_in_decades": 1.5}]}, {"of": "From the adsorbed complex over the saddle. The molecule can desorb instead, so this doesn't rank gases by how readily they react. The products lie above this saddle, so the whole step can be far slower.", "rates": [{"celsius": 150, "log10_per_second": {"r²SCAN+rVV10": 6.0, "HSE06-D3(BJ)": 5.2, "rev-vdW-DF2": 5.7, "RPBE": null, "ωB97M-V": 3.9}, "spread_in_decades": 2.1}, {"celsius": 250, "log10_per_second": {"r²SCAN+rVV10": 7.1, "HSE06-D3(BJ)": 6.4, "rev-vdW-DF2": 6.9, "RPBE": null, "ωB97M-V": 5.4}, "spread_in_decades": 1.7}, {"celsius": 350, "log10_per_second": {"r²SCAN+rVV10": 7.8, "HSE06-D3(BJ)": 7.3, "rev-vdW-DF2": 7.6, "RPBE": null, "ωB97M-V": 6.4}, "spread_in_decades": 1.4}]}]}, "states": {"about": "All of these are r²SCAN+rVV10's, unless a key names another method. An atom's number is its place in the cell, and a bonded neighbour is any atom within about 1.3 times the sum of the covalent radii, which at a saddle can be a mere contact. Energies count from the surface before the step, with any arriving gas far away. An imaginary wavenumber is from DFT's curvature along a direction that the optimiser's model gave, so its size is a lower limit. Stiff vibrations are the harmonic ones above 1300 cm⁻¹, of the atoms around the reacting bonds alone. A slab's gap and edges are those of the whole thin slab at its k-points, surface states and underside included, so they aren't the material's own. Where a molecule has no bound empty level, its LUMO is a state of its box. The dipole is the whole cell's, and is positive where its positive end is on top.", "in_order": [{"state": "the surface before the step", "is": "a minimum", "lengths_Å": {"F112–Zr17": 1.88}, "bonded_neighbours_Å": {"Zr17": "F112 1.88, F49 1.99, F70 2.06, F61 2.09, F73 2.10, F77 2.11", "F112": "Zr17 1.88"}, "bader_charges_e": {"Zr17": 2.89, "F112": -0.66}, "gap_eV": {"r²SCAN+rVV10": 5.53, "HSE06-D3(BJ)": 7.02}, "band_edges_from_the_vacuum_eV": {"r²SCAN+rVV10": {"highest_filled": -10.1, "lowest_empty": -4.57}, "HSE06-D3(BJ)": {"highest_filled": -11.23, "lowest_empty": -4.21}}, "dipole_e_Å": 0.5}, {"state": "the arriving gas", "is": "a molecule of HCl", "lengths_Å": {"H136–Cl137": 1.28}, "stiff_vibrations_per_cm": [2969], "bonded_neighbours_Å": {"H136": "Cl137 1.28", "Cl137": "H136 1.28"}, "bader_charges_e": {"H136": 0.29, "Cl137": -0.29}, "homo_lumo_gap_eV": {"r²SCAN+rVV10": 7.77, "HSE06-D3(BJ)": 8.29}}, {"state": "the adsorbed complex", "is": "a minimum off the path, the lowest that was found with the gas whole, which may lie at another site", "energy_eV": -0.41, "lengths_Å": {"H136–Cl137": 1.29, "H136–F110": 1.88, "Cl137–Zr15": 3.63}, "stiff_vibrations_per_cm": [2775], "bonded_neighbours_Å": {"Zr15": "8 F at 2.08 to 2.21", "F110": "Zr10 1.91", "H136": "Cl137 1.29", "Cl137": "H136 1.29"}, "bader_charges_e": {"Zr15": 2.95, "F110": -0.67, "H136": 0.37, "Cl137": -0.35, "sum over the atoms from the gas": 0.02}, "gap_eV": {"r²SCAN+rVV10": 4.4, "HSE06-D3(BJ)": 5.48}, "dipole_e_Å": 0.51}, {"state": "the path's start", "is": "a minimum", "energy_eV": -0.23, "lengths_Å": {"Cl137–Zr17": 3.24, "H136–F112": 2.58, "H136–Cl137": 1.28, "F112–Zr17": 1.89}}, {"state": "the saddle", "is": "a saddle", "energy_eV": 0.12, "lengths_Å": {"Cl137–Zr17": 2.68, "H136–F112": 1.25, "H136–Cl137": 1.46, "F112–Zr17": 2.08}, "angles_deg": {"H136–Cl137–Zr17": 63, "F112–Zr17–Cl137": 64, "Cl137–H136–F112": 145, "Zr17–F112–H136": 89}, "imaginary_wavenumber_per_cm": 330, "stiff_vibrations_per_cm": [1442], "bonded_neighbours_Å": {"Zr17": "F49 1.96, F77 2.07, F112 2.08, F70 2.09, F73 2.09, F61 2.12, Cl137 2.68", "F112": "H136 1.25, Zr17 2.08", "H136": "F112 1.25, Cl137 1.46", "Cl137": "H136 1.46, Zr17 2.68"}, "bader_charges_e": {"Zr17": 2.87, "F112": -0.69, "H136": 0.55, "Cl137": -0.52}, "gap_eV": {"r²SCAN+rVV10": 4.76, "HSE06-D3(BJ)": 5.87}, "dipole_e_Å": 0.65}, {"state": "the path's end", "is": "a minimum", "energy_eV": 0.02, "lengths_Å": {"Cl137–Zr17": 2.5, "H136–F112": 0.98, "H136–Cl137": 1.87, "F112–Zr17": 2.29}, "stiff_vibrations_per_cm": [2921], "bonded_neighbours_Å": {"Zr17": "F49 1.94, F73 2.09, F70 2.09, F77 2.09, F61 2.13, F112 2.29, Cl137 2.50", "F112": "H136 0.98, Zr17 2.29", "H136": "F112 0.98", "Cl137": "Zr17 2.50"}, "bader_charges_e": {"Zr17": 2.83, "F112": -0.74, "H136": 0.71, "Cl137": -0.62}, "gap_eV": {"r²SCAN+rVV10": 4.43, "HSE06-D3(BJ)": 5.48}, "dipole_e_Å": 0.66}, {"state": "the surface after the step", "is": "a minimum", "lengths_Å": {"Cl137–Zr17": 2.33}, "bonded_neighbours_Å": {"Zr17": "F49 1.98, F70 2.06, F61 2.09, F73 2.10, F77 2.11, Cl137 2.33", "Cl137": "Zr17 2.33"}, "bader_charges_e": {"Zr17": 2.8, "Cl137": -0.58}, "gap_eV": {"r²SCAN+rVV10": 4.58, "HSE06-D3(BJ)": 5.63}, "band_edges_from_the_vacuum_eV": {"r²SCAN+rVV10": {"highest_filled": -9.14, "lowest_empty": -4.56}, "HSE06-D3(BJ)": {"highest_filled": -9.82, "lowest_empty": -4.19}}, "dipole_e_Å": 0.51}, {"state": "the leaving gas", "is": "a molecule of HF", "lengths_Å": {"H136–F112": 0.92}, "stiff_vibrations_per_cm": [4093], "bonded_neighbours_Å": {"F112": "H136 0.92", "H136": "F112 0.92"}, "bader_charges_e": {"F112": -0.72, "H136": 0.72}, "homo_lumo_gap_eV": {"r²SCAN+rVV10": 9.74, "HSE06-D3(BJ)": 10.74}}]}, "structures": {"about": "Positions in Å of the reacting groups and the atoms that hold them, with the vacuum along +z. The minima and saddles are r²SCAN+rVV10's. The slab is periodic in its plane, so two bonded atoms may be printed a cell apart.", "the path's start": "Zr17 1.12 2.67 14.78; F49 -0.57 1.60 14.67; F61 -0.11 4.35 14.40; F70 2.52 1.18 14.49; F73 2.72 3.99 14.38; F77 0.89 2.76 12.69; F112 1.15 3.31 16.56; H136 0.97 1.15 17.97; Cl137 1.05 0.32 16.99", "the saddle": "Zr17 1.14 2.71 14.82; F49 -0.49 1.62 14.78; F61 -0.11 4.35 14.32; F70 2.46 1.16 14.34; F73 2.76 3.99 14.46; F77 0.91 2.71 12.76; F112 0.83 3.82 16.54; H136 1.27 2.86 17.20; Cl137 1.80 1.50 17.12", "the path's end": "Zr17 1.18 2.73 14.83; F49 -0.42 1.65 14.88; F61 -0.09 4.35 14.32; F70 2.42 1.13 14.29; F73 2.75 4.06 14.45; F77 0.93 2.70 12.75; F112 0.63 4.06 16.61; H136 1.16 3.50 17.21; Cl137 2.17 1.95 16.99"}, "run_times": ["search for a molecule's low forms with the learned potential OrbMol-v2, 2 runs (2 atoms): 9 to 16 s each on 8 vCPUs (AMD EPYC).", "search for the step's paths with the learned potential PET-MAD and D3(BJ) (137 atoms): 6,380 s on 16 vCPUs (AMD EPYC).", "r²SCAN+rVV10 relaxation, with the learned potential PET-MAD choosing the steps, 11 runs (135 to 137 atoms): 39 to 174 s each on 16 vCPUs (AMD EPYC, Intel Xeon).", "r²SCAN+rVV10 single point, with a search for lower electronic states, 14 runs (135 to 137 atoms): 97 to 477 s each on 16 vCPUs (AMD EPYC, Intel Xeon, Intel Xeon Platinum 8259CL).", "r²SCAN+rVV10 relaxation of a molecule in the DFT code, with the learned potential PET-MAD choosing the steps, 3 runs (2 atoms): 9 to 34 s each on 8 vCPUs (AMD EPYC, Intel Xeon).", "r²SCAN+rVV10 single point of a molecule in the DFT code, with a search for lower electronic states, 5 runs (2 atoms): 14 to 37 s each on 8 vCPUs (AMD EPYC, Intel Xeon).", "r²SCAN+rVV10 search for saddles and their ends in the DFT code, with the learned potential PET-MAD choosing the steps (137 atoms): 854 s on 16 vCPUs (Intel Xeon).", "rev-vdW-DF2 single point of a molecule in the DFT code, with a search for lower electronic states, 4 runs (2 atoms): 14 to 21 s each on 8 vCPUs (AMD EPYC).", "RPBE single point of a molecule in the DFT code, with a search for lower electronic states, 4 runs (2 atoms): 8 to 9 s each on 8 vCPUs (AMD EPYC).", "HSE06-D3(BJ) single point of a molecule in the DFT code, with a search for lower electronic states, 4 runs (2 atoms): 13 to 19 s each on 8 vCPUs (AMD EPYC).", "ωB97M-V single point of a molecule in the DFT code, with a search for lower electronic states, 4 runs (2 atoms): 36 to 66 s each on 8 vCPUs (AMD EPYC).", "rev-vdW-DF2 single point, with a search for lower electronic states, 3 runs (135 atoms): 48 to 127 s each on 16 vCPUs (AMD EPYC, Intel Xeon).", "RPBE single point, with a search for lower electronic states, 3 runs (135 atoms): 39 to 97 s each on 16 vCPUs (AMD EPYC, Intel Xeon).", "HSE06-D3(BJ) single point, with a search for lower electronic states, 2 runs (135 atoms): 538 to 727 s each on 16 vCPUs (AMD EPYC, Intel Xeon).", "ωB97M-V single point, with a search for lower electronic states, 2 runs (135 atoms): 1,716 to 4,753 s each on 16 vCPUs (AMD EPYC, Intel Xeon).", "rev-vdW-DF2 single points on 4 structures in the DFT code, with a search for lower electronic states (137 atoms): 495 s on 16 vCPUs (Intel Xeon).", "RPBE single points on 4 structures in the DFT code, with a search for lower electronic states (137 atoms): 316 s on 16 vCPUs (AMD EPYC).", "HSE06-D3(BJ) single points on 4 structures in the DFT code, with a search for lower electronic states (137 atoms): 78 s on one H100.", "ωB97M-V single points on 4 structures in the DFT code, with a search for lower electronic states (137 atoms): 228 s on one H100.", "r²SCAN+rVV10 force constants by finite differences in the DFT code, 5 runs (135 to 137 atoms): 544 to 1,469 s each on 16 vCPUs (AMD EPYC, Intel Xeon).", "r²SCAN+rVV10 force constants by finite differences in the DFT code, 2 runs (2 atoms): 25 to 41 s each on 8 vCPUs (AMD EPYC).", "search for bound states with the learned potential PET-MAD and D3(BJ) (137 atoms): 452 s on 16 vCPUs (AMD EPYC).", "HSE06-D3(BJ) single point, with a search for lower electronic states (135 atoms): 21 s on one H200.", "ωB97M-V single point, with a search for lower electronic states (135 atoms): 58 s on one H100.", "search for low forms with the learned potential PET-MAD and D3(BJ) (135 atoms): 1,232 s on 16 vCPUs (Intel Xeon).", "r²SCAN+rVV10 relaxation of a molecule in the DFT code, with the learned potential OrbMol-v2 choosing the steps, 2 runs (2 atoms): 12 to 13 s each on 16 vCPUs (AMD EPYC)."]}